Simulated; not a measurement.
{"title": "Infrared bands before and after a step. Further dissociation, on bare monoclinic ZrO₂(-111): first HfCl₄ dissociates at its bond to Cl; and in this step the fragment gives Cl to the face", "sort": "further dissociation", "process": "Steps of this sort occur in chemical vapour and atomic layer deposition. These molecules and this surface are one of many combinations that were calculated for comparison, and need not be a working process.", "equation": "HfCl₃* → HfCl₂* + Cl*", "notation": "A star marks what is bound to the surface.", "surface": "bare monoclinic ZrO₂(-111), carrying the product of HfCl₄ → HfCl₃* + Cl*. Its Hf atom is bonded to two O of the face's own", "molecules": ["HfCl₄, hafnium tetrachloride"], "series": [{"series": "on several surfaces: first HfCl₄ dissociates at its bond to Cl; and in this step the fragment gives Cl to the face", "what_changes": "the surface", "here": "bare monoclinic ZrO₂(-111)"}, {"series": "on bare monoclinic ZrO₂(-111): first MCl₄ dissociates at its bond to Cl; and in this step the fragment gives Cl to the face", "what_changes": "the central atom M", "here": "Hf"}, {"series": "on bare monoclinic ZrO₂(-111): first HfL₄ dissociates at its bond to L; and in this step the fragment gives L to the face", "what_changes": "the ligand L", "here": "Cl"}, {"series": "on bare monoclinic ZrO₂(-111): HfCl₄ loses one Cl after another, the first as it arrives from the gas", "what_changes": "the number of ligands already lost", "here": 1}], "method": {"structures": "The slab was cut from the bulk crystal, with 3 trilayers, of which the lowest is held. Its back is bare and relaxed. The cell has r²SCAN+rVV10's own lattice constants. A learned potential (or in a few steps a rule) proposed the step's product, and r²SCAN+rVV10 in our DFT code relaxed it and the surface before the step. Lower forms may exist. The periodic cell is 11.97 by 12.18 Å at 114°, with about 10 Å of vacuum along z. For this record each method relaxed all but the 36 held atoms again, in that same cell, by our quasi-Newton optimiser on VASP's forces, to 0.015 eV/Å unless a doubt says otherwise.", "dft": "Plane-wave PAW DFT in VASP 6.6.1, with a cutoff of 520 eV, the Γ point alone, Gaussian smearing of 0.01 eV, a dipole correction, and no spin unless a note says so. A value is r²SCAN+rVV10's unless it names another method.", "vibrations": "Each method's force constants are from central differences of its forces, at ±0.03 Å, or ±0.015 Å for an H on C, N, O, F or another H. Only the atoms whose positions are listed move: the added and the reacting groups, some other groups whose bond to H the step stretches, shortens or turns, and some of the atoms that hold them. The others are held in place, and atoms that a translation of the slab relates share their constants.", "bands": "A band gathers nearby modes with one assignment, and gives their summed intensity and their mean wavenumber, weighted by the intensities of r²SCAN+rVV10's modes. Another method's modes, and those with every moving H replaced by D, are matched by overlap, and left out where that is poor. Modes under 300 cm⁻¹ aren't given, nor the slab's own, nor most that are dark because like groups move out of phase. A band's coupling is the kinetic energy that the held neighbours would have as free masses, as a share of its own. It's stated from 4%, where the band is less sure, and the band is left out from 8%, or from 30% for a ligand's own motion. Some that are given still lie among the slab's own phonons, and would mix with them.", "assignments": "Our code makes the assignments, by each bond's share of the potential energy and the bends' kinetic energies. Shares are rough for bends, and for bonds in a ring or a bridge, so a name with a share under half is unsure too. “On” lists a group's bonded neighbours, and a dash says nothing of a bond's order. Symmetric and antisymmetric compare a bridge's bonds to like atoms, and otherwise the like bonds of the atom that is named first. A skeletal bend changes the directions of the named atom's bonds to heavy atoms. Its share is scaled down above 1100 cm⁻¹, where such motion is mostly recoil. A force constant is the Cartesian one between the bond's two atoms, along the bond, and not a valence one.", "intensities": "An intensity is the usual double-harmonic one, per mole of cells, for only the named directions of the field. The normal one is from the slope of the whole cell's dipole, so it includes the slab's screening, and is that for a field in the vacuum. The in-plane one sums both directions, from PBEsol's Born charges by perturbation theory, with no dipole correction. These are rough on so few k-points, and what their sum misses zero by is taken off the slab's own heavy atoms. "}, "known_errors": ["Against 27 measured bands of groups on oxides and nitrides, mostly as powders or films, r²SCAN+rVV10's wavenumbers (with anharmonicity for stretches of H, and otherwise harmonic) are a median 1.5% off, or 27 cm⁻¹, with 11 too high. 25 are within 6%, and the worst is 9% off. Of 24 differences of 20 cm⁻¹ or more between like bands, 19 have the right sign, and their median error is 60%. 2 more measured bands couldn't be matched with a calculated one. 1 hadn't finished, and couldn't turn the verdict. That missed our marks, which were a median of 2.5%, nine in ten within 6%, four signs in five, and differences to 50%.", "Intensities weren't checked on surfaces. In 21 measured bands of 8 small gases, r²SCAN+rVV10's are a median 18% off, and lie between 0.7 and 1.6 times the measured ones, which are themselves unsure by 10 to 20%.", "On 10 structures, letting one more shell of atoms move moved the bands above 1200 cm⁻¹ by a median of under 0.1% (at most 0.9%), and moved or split the lower ones by a median 0.7% (at most 7.4%). The former's intensities of over 10 km/mol changed by a median of under 1% (at most 87%).", "On 10 structures, a cutoff of 800 eV with finer grids (or on a metal a finer k-mesh and semicore shells) moved the bands above 1200 cm⁻¹ by a median 0.4% (at most 0.9%), and moved or split the lower ones by a median 0.2% (at most 2.1%). The former's intensities of over 10 km/mol changed by a median 3% (at most 25%).", "Wavenumbers are unscaled, and are for this one structure at rest, with its periodic images moving in phase. Overtones, Fermi resonances, line widths, temperature, other conformers and sites, and coupling to groups that are held are all left out."], "before_the_step": {"moving_atoms": "HfZr₆O₃Cl₄", "modes_given": "2 of 42", "bands": [{"assignment": "Hf–O stretch of O on Hf and two Zr", "at": "O107", "share_percent": 41, "mixed_with": "skeletal bend at Zr on seven O (22%)", "modes": 1, "harmonic_per_cm": {"r²SCAN+rVV10": 679, "rev-vdW-DF2": 659, "PBEsol": 662}, "normal_intensity_km_per_mol": {"r²SCAN+rVV10": 110, "rev-vdW-DF2": 100, "PBEsol": 100}, "in_plane_intensity_km_per_mol": {"PBEsol": 370}, "bond_Å": {"r²SCAN+rVV10": 1.97, "rev-vdW-DF2": 1.98, "PBEsol": 1.972}, "force_constant_eV_per_Å2": 14.1}, {"assignment": "Hf–Cl stretch of Cl on Hf", "at": "Cl111", "modes": 1, "harmonic_per_cm": {"r²SCAN+rVV10": 394, "rev-vdW-DF2": 384, "PBEsol": 388}, "normal_intensity_km_per_mol": {"r²SCAN+rVV10": 28, "rev-vdW-DF2": 24, "PBEsol": 20}, "in_plane_intensity_km_per_mol": {"PBEsol": 150}, "bond_Å": {"r²SCAN+rVV10": 2.319, "rev-vdW-DF2": 2.326, "PBEsol": 2.314}, "force_constant_eV_per_Å2": 15.6}], "strongest_left_out_for_their_coupling": ["Hf–O stretch of O on Hf and three Zr", "antisymmetric Zr–O stretch of O on Hf and three Zr", "skeletal bend at Hf on three Cl and two O", "skeletal bend at Zr on Cl and six O"], "agreement": "rev-vdW-DF2's wavenumbers lie a mean 2.7% below r²SCAN+rVV10's. PBEsol's wavenumbers lie a mean 2.0% below r²SCAN+rVV10's.", "positions_Å": "Zr83 2.10 9.17 11.91; Zr89 2.70 13.18 12.19; Zr90 -3.61 9.48 12.25; Zr92 5.26 10.82 12.40; Zr97 -0.63 10.97 12.68; Zr98 5.19 7.19 12.71; O102 4.70 12.82 12.82; O104 3.67 9.12 13.38; O107 1.19 10.14 13.66; Hf109 2.79 10.22 14.81; Cl110 -3.12 10.74 14.42; Cl111 2.25 8.94 16.66; Cl112 5.20 10.86 15.14; Cl113 2.40 12.67 14.94"}, "after_the_step": {"moving_atoms": "HfZr₈O₃Cl₄", "modes_given": "3 of 48", "bands": [{"assignment": "symmetric Hf–O stretch of O on Hf and two Zr", "at": "O107", "share_percent": 46, "mixed_with": "skeletal bend at Zr on seven O (16%)", "modes": 1, "harmonic_per_cm": {"r²SCAN+rVV10": 658, "rev-vdW-DF2": 640, "PBEsol": 646}, "normal_intensity_km_per_mol": {"r²SCAN+rVV10": 100, "rev-vdW-DF2": 89, "PBEsol": 89}, "in_plane_intensity_km_per_mol": {"PBEsol": 130}, "bond_Å": {"r²SCAN+rVV10": 2.003, "rev-vdW-DF2": 2.012, "PBEsol": 2.001}, "force_constant_eV_per_Å2": 12.8}, {"assignment": "antisymmetric Zr–O stretch of O on Hf and three Zr", "at": "O104", "share_percent": 51, "mixed_with": "Zr–O stretch of O on Hf and two Zr (26%)", "coupling_percent": 7, "modes": 1, "harmonic_per_cm": {"r²SCAN+rVV10": 535, "rev-vdW-DF2": 519, "PBEsol": 524}, "normal_intensity_km_per_mol": {"r²SCAN+rVV10": 0.5, "rev-vdW-DF2": 0.5, "PBEsol": 0.0}, "in_plane_intensity_km_per_mol": {"PBEsol": 39}, "bond_Å": {"r²SCAN+rVV10": 2.347, "rev-vdW-DF2": 2.348, "PBEsol": 2.348}}, {"assignment": "Hf–Cl stretch of Cl on Hf", "at": "Cl112", "share_percent": 62, "coupling_percent": 12, "modes": 1, "harmonic_per_cm": {"r²SCAN+rVV10": 392, "rev-vdW-DF2": 380, "PBEsol": 384}, "normal_intensity_km_per_mol": {"r²SCAN+rVV10": 15, "rev-vdW-DF2": 14, "PBEsol": 7.5}, "in_plane_intensity_km_per_mol": {"PBEsol": 110}, "bond_Å": {"r²SCAN+rVV10": 2.326, "rev-vdW-DF2": 2.334, "PBEsol": 2.323}, "force_constant_eV_per_Å2": 15.2}], "strongest_left_out_for_their_coupling": ["antisymmetric Hf–O stretch of O on Hf and two Zr", "Hf–O stretch of O on Hf and two Zr", "Zr–O stretch of O on Hf and two Zr", "skeletal bend at Zr on Cl and six O", "symmetric Zr–O stretch of O on Hf and three Zr", "symmetric Zr–Cl stretch of Cl on two Zr"], "agreement": "rev-vdW-DF2's wavenumbers lie a mean 2.9% below r²SCAN+rVV10's, and it agrees on the order of 2 of 2 pairs of bands 20 to 200 cm⁻¹ apart. PBEsol's wavenumbers lie a mean 2.0% below r²SCAN+rVV10's, and it agrees on the order of 2 of 2 pairs of bands 20 to 200 cm⁻¹ apart.", "positions_Å": "Zr82 1.44 1.85 12.16; Zr83 -4.84 -1.89 11.92; Zr88 -4.82 -5.25 12.23; Zr89 -4.35 2.03 12.21; Zr90 1.38 -1.59 12.24; Zr92 -1.73 -0.40 12.24; Zr97 -7.59 -0.12 12.65; Zr98 -1.82 -3.93 12.78; O102 -2.77 1.01 13.48; O104 -3.13 -1.64 13.31; O107 -5.69 -0.83 13.63; Hf109 -4.02 -0.27 14.53; Cl110 1.60 -0.34 14.41; Cl111 -4.20 -4.15 14.50; Cl112 -3.50 -0.96 16.69; Cl113 -5.04 2.01 14.92"}, "run_times": ["r²SCAN+rVV10 relaxation in VASP, after a rough warm-up in PBEsol, 2 runs (113 atoms): 1,139 to 1,705 s each on 32 vCPUs (AMD EPYC).", "r²SCAN+rVV10 force constants and dipole derivatives by finite differences in VASP, after a rough warm-up in PBEsol, 15 runs (113 atoms): 2,393 to 14,310 s each on 32 vCPUs (AMD EPYC, Intel Xeon).", "rev-vdW-DF2 relaxation in VASP, after a rough warm-up in PBEsol, 2 runs (113 atoms): 2,071 to 2,192 s each on 16 vCPUs (AMD EPYC).", "rev-vdW-DF2 force constants and dipole derivatives by finite differences in VASP, after a rough warm-up in PBEsol, 12 runs (113 atoms): 2,000 to 14,887 s each on 16 vCPUs (AMD EPYC).", "PBEsol relaxation in VASP, after a rough warm-up in PBEsol, 2 runs (113 atoms): 1,288 to 1,525 s each on 16 vCPUs (AMD EPYC).", "PBEsol force constants and dipole derivatives by finite differences in VASP, after a rough warm-up in PBEsol, 12 runs (113 atoms): 1,056 to 11,925 s each on 16 vCPUs (AMD EPYC).", "PBEsol Born charges by perturbation theory in VASP, after a rough warm-up in PBEsol, 2 runs (113 atoms): 10,390 to 25,060 s each on 16 vCPUs (AMD EPYC)."]}